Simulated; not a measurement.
{"formula": "LaZnGa", "space_group": "P6_3/mmc", "property": "surface energy and work function", "of": {"face": "(1 0 -1 0)", "terminations": ["2 La, with ZnGa at 1.30 Å beneath it as cut", "ZnGa, with ZnGa at 1.30 Å beneath it as cut"]}, "method": {"name": "r²SCAN on a slab", "program": "dft", "known_error": "In our r²SCAN tests, work functions were 0.2 eV too low on average and up to 0.7 (37 faces of 16 crystals), and five elements' mean surface energies within 21% of measurement; compounds' are untested."}, "notes": ["The surface stress is rough: in our test on one face of a metal, it went from 0.8 to 1.9 N/m with the mesh and the thickness.", "The cut breaks 16.6 La–Ga (3.28 Å), 16.6 La–Zn (3.28 Å) and 5.5 Zn–Ga (2.59 Å) bonds per nm², for the two new faces together.", "The slab's two sides differ, so its energy and stress are their means, and any pair of numbers is in the order of the terminations.", "The slab is bare and stoichiometric. A learned potential (PET-OMat) chose its cut and starting positions, from which r²SCAN relaxed it, with its middle held. A reconstruction may have been missed, and no other thickness was tried.", "The remaining notes are on the crystal's structure and ground state.", "A real form can lie above another if it is made at high pressure or temperature. DFT can also misrank two forms, as r²SCAN puts rutile above anatase, and hcp Co above bcc."], "caution": "The crystal's structure or ground state is in some doubt; see the notes after the results.", "values": {"mean_surface_energy_J_per_m2": 1.38, "work_function_eV": [2.38, 4.03], "mean_tensile_surface_stress_averaged_over_directions_N_per_m": 0.3, "outer_atoms_move_out_from_slab_middle_A": [{"La": -0.23}, {"Zn": -0.26, "Ga": -0.29}]}, "structure": {"cell": {"a": 4.493, "c": 8.049}, "sites": [["La", "2a", 0, 0, 0], ["Zn", "2c", "1/3", "2/3", 0.25], ["Ga", "2d", "1/3", "2/3", 0.75]], "relaxed_in": "r²SCAN", "starting_structure": "a calculated one from the Materials Project", "slab": {"atoms": 24, "thickness_A": 15.6, "surface_cell": {"a": 4.49, "b": 8.05, "gamma": 90.0}}}, "ground_state": {"method": "r²SCAN", "program": "dft", "energy_above_hull_meV_per_atom": 24, "magnetic_order": "none"}, "notes_on_the_results": {"notes": ["Another cut of this face gives 1.27 J/m².", "The remaining notes are on the crystal's structure and ground state.", "The crystal lies 24 meV per atom above another structure of this formula, one built by analogy with a form of ErZnGa, in space group P6_3mc."]}, "run_times": {"this_property": ["The learned potential PET-OMat, first guess at the structure, which DFT may not use (6 atoms): 11 s on 4 vCPUs (AMD EPYC).", "The learned potential PET-OMat, screening and relaxations of candidate slabs, 3 runs (at most 112 atoms): from 33 s (1 face) to 5.0 min (13 faces) on 16 vCPUs, summing to 6.7 min.", "r²SCAN relaxation in a fixed cell, 5 runs (cell with vacuum): from 23 s (12 atoms, 81 k-points, 6 steps) to 81 s (24 atoms, 45 k-points, 5 steps) on 16 vCPUs (AMD EPYC), summing to 4.0 min.", "r²SCAN single point, 5 runs: from 16 s (12 atoms, 819 k-points) to 94 s (24 atoms, 91 k-points, cell with vacuum) on 16 vCPUs (AMD EPYC), summing to 3.8 min.", "r²SCAN single point, 4 runs: from 17 s (6 atoms, 1,521 k-points) to 1.9 min (6 atoms, 1,560 k-points) on 4 vCPUs (AMD EPYC), summing to 4.0 min.", "Together these used 4.1 vCPU-hours.", "These runs were for 5 cuts of its faces together."]}}